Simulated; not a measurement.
{"formula": "Hf2TiAu", "space_group": "P4/mmm", "property": "optical response and colour of a metal", "method": {"name": "r²SCAN", "program": "dft", "known_error": "In our tests on 21 metals, its reflectance near 633 nm missed the measured one by 4 percentage points in the median, but by 19 to 28 in copper, TiN and AuAl₂, and in an earlier test by 38 in VN."}, "notes": ["The spectrum is that of independent particles, without local fields or spin–orbit coupling. The free electrons' damping isn't calculated, but taken as 0.1 eV. The transitions between bands are smeared by 0.1 eV, and their lifetimes, which would smooth peaks and dips, are left out.", "A reflectance is a flat surface's at normal incidence, and the colour is that of its mirror reflection in daylight. They and ε are means over polarisations. The film is free-standing and has that mean ε, and the sunlight is AM1.5G. The sphere is far smaller than the wavelength, and a value for a range is a mean over photon energy.", "r²SCAN puts the filled d bands of Au too high, so any transitions from them begin too low, in a true metal by some tenths of an eV.", "The lowest plasmon is taken as the first energy at which ε₁ rises through zero with an ε₂ under 2, or under 5 if that zero is sharp. The strongest peak of energy loss can lie far higher. Over 8 eV ε₁ often grazes zero, so the plasmon can be many eV wide, and another zero could have counted. Its energy hasn't been tested against measurement."], "structure": {"cell": {"a": 3.138, "c": 7.912}, "sites": [["Hf", "2g", 0, 0, 0.2516], ["Ti", "1c", 0.5, 0.5, 0], ["Au", "1d", 0.5, 0.5, 0.5]], "relaxed_in": "r²SCAN", "starting_structure": "a calculated one from the Alexandria database"}, "values": {"unscreened_plasma_energy_of_free_electrons_eV": 3.31, "least_unscreened_plasma_energy_over_polarisations_eV": 2.76, "polarisation_of_plasmon_and_onset": "across c", "lowest_plasmon_eV": 14.44, "interband_onset_eV": null, "reflectance_percent": {"450 nm": 54, "550 nm": 64, "633 nm": 67, "650 nm": 66}, "permittivity_at_633_nm": {"ε1": -11, "ε2": 31}, "interband_ε2": {"0.5 eV": 61, "0.75 eV": 42, "1 eV": 32, "1.25 eV": 33, "1.5 eV": 42, "2 eV": 29, "3 eV": 12, "5 eV": 7.4}, "plasmonic_quality_−ε1/ε2_at_633_nm": 0.34, "colour_CIELAB": {"L*": 84, "a*": 1, "b*": 8, "C*": 8}, "sunlight_absorbed_by_an_opaque_piece_percent": 39, "daylight_through_a_10_nm_film_percent": 20, "width_of_hyperbolic_range_eV": 0.0, "absorption_of_a_small_sphere_in_water_um2_per_um3": {"400 to 700 nm": 16, "700 to 1350 nm": 3.5}, "mean_interband_ε2_from_800_to_2500_nm": 40}, "ground_state": {"method": "r²SCAN", "program": "dft", "energy_above_hull_meV_per_atom": 85, "magnetic_order": "none"}, "notes_on_the_results": {"notes": ["The free electrons' plasma energy is 3.31 eV (3.6 across c and 2.8 along c). The plasmon is given for light polarised across c, where the crystal conducts best. That polarisation's ε₁ first rises through zero at 0.91 eV, but with an ε₂ of 35 that is too damped to count as a plasmon. The lowest zero that is sharp, or has little loss, is the plasmon at 14.44 eV.", "Up to 8 eV, the mean ε₂ of the transitions between bands has local peaks of 42 at 1.5 eV and 8.5 at 5.5 eV. For light polarised across c, the ε₂ of the transitions between bands is already over 1 at 0.3 eV, the lowest energy that is looked at, so no onset is given. A clear window, in which it stays under 1 just above the plasmon, is looked for only where the plasmon lies under 5 eV.", "At 633 nm, depending on the polarisation, it reflects 66% across c and 70% along c, a contrast of 4 points.", "The absorption of a small sphere of it in water has no strong, clear peak between 0.5 and 5 eV, but rises to 58 μm² per μm³ by 5 eV. The sphere's plasmon needs ε₁ near −3.5 and a small ε₂.", "From 4.85 eV to 5.55 eV, ε₁ is negative for one polarisation and positive for another, and that is the widest of several such stretches. But to count as hyperbolic it has to be larger in size than ε₂ in both, and no such range is 0.05 eV wide. Within that stretch it comes nearest at 5.49 eV, where ε is −0.92 + 8.4i across c and 0.99 + 8.5i along c."]}, "run_times": {"this_property": ["r²SCAN single point with independent-particle optics (4 atoms, 768 k-points, 192-point k-mesh for the optics, 82 bands, k·p interpolation between the k-points): 38 s on 4 vCPUs (AMD EPYC)."]}}